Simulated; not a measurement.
{"formula": "Rb4Cu3PuCl12", "space_group": "Fmmm", "property": "Bader charges", "method": {"name": "r²SCAN+U+rVV10 (U = 3 eV on Cu), with Bader's analysis of the density", "program": "our DFT code", "known_error": "In our tests on over 100 crystals, our DFT code's and VASP's mean charges of an element differed by 0.01 e in the median, and by about 0.3 e at most, in perchlorates, where our DFT code's match a calculation with all the electrons."}, "notes": ["Sites are numbered by element in the order of the structure's list, and are given only where an element's atoms differ by 0.05 e or more.", "A Bader charge is not an oxidation state: in a salt it's usually smaller, and in an alloy it also counts how the atoms share the space.", "Our own script averages the atoms' charges, and gives any maximum of the density on a bond between two like atoms of a non-metal or metalloid to those atoms.", "Electrons between the atoms, as in an electride, count as an atom's unless the density has a maximum there.", "The values leave out spin–orbit coupling.", "The remaining notes are on the crystal's structure and ground state.", "A partly filled 5f shell has several states in r²SCAN, and a calculation can end in one that is up to 0.1 eV per atom above the lowest, with another gap and another ranking of the magnetic orders. An order of the 5f electrons can distort a crystal far more here than it really does: in our tests it strained a cubic one by 3.5%.", "r²SCAN puts the filled 5f levels of plutonium too high and the empty ones too low, which can close a gap, and then makes its magnetic order unreliable.", "The ground state's two gaps alone don't show whether spin–orbit coupling has inverted the bands.", "r²SCAN+U+rVV10 can choose the wrong magnetic order, or give one to a crystal that really has none."], "caution": "The crystal's structure or ground state is in some doubt; see the notes after the results.", "structure": {"cell": {"a": 10.274, "b": 13.985, "c": 14.076}, "sites": [["Rb", "8d", 0.25, 0, 0.25], ["Rb", "8e", 0.25, 0.25, 0], ["Cu", "4a", 0, 0, 0], ["Cu", "8c", 0, 0.25, 0.25], ["Pu", "4b", 0, 0, 0.5], ["Cl", "8f", 0.25, 0.25, 0.25], ["Cl", "8g", 0.2499, 0, 0], ["Cl", "16m", 0, 0.12, 0.1191], ["Cl", "16m", 0, 0.1291, 0.3681]], "relaxed_in": "r²SCAN+U+rVV10 (U = 3 eV on Cu)", "starting_structure": "a calculated one from the Alexandria database"}, "values": {"mean_charges_e": {"Rb": 0.88, "Cu": 0.85, "Pu": 2.1, "Cl": -0.68}, "charges_of_unlike_sites_e": {"Cu1": 0.94, "Cu2": 0.8, "Cl1": -0.72, "Cl2": -0.67, "Cl3": -0.68, "Cl4": -0.67}, "mean_basin_volumes_Å3": {"Rb": 27.4, "Cu": 11.5, "Pu": 17.7, "Cl": 28.7}}, "ground_state": {"method": "r²SCAN+U+rVV10", "program": "our DFT code", "energy_above_hull_meV_per_atom": 41, "magnetic_order": "ferrimagnetic"}, "notes_on_the_results": {"notes": ["The remaining notes are on the crystal's structure and ground state.", "The crystal's structure is within 0.1 Å of space group I4/mmm.", "The crystal's relaxation began in space group Im-3m with 20 atoms in the primitive cell, and didn't keep that symmetry.", "The ground state's moments on plutonium are the spins alone, without the orbital moments that spin–orbit coupling brings. The real moments on plutonium, and their order, may be quite different, or they may vanish.", "Against the structure on which the magnetic orders were first compared, the lowest one's relaxation strains the crystal by up to 2.7% and shifts atoms by up to 0.11 Å.", "The crystal comes out as a metal with its U, which suits insulators: a U favours moments, and an order of charges or orbitals that would open a gap can be missed."]}, "run_times": {"this_property": ["Our DFT code, r²SCAN+U+rVV10 single point with Bader charges (40 atoms, 108 k-points, spin-polarised): 24 min on 16 vCPUs (Intel Xeon)."]}}